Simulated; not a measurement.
{"formula": "La2ZrS5", "space_group": "Pnma", "property": "surface energy and band edges", "of": {"face": "(0 0 1)", "termination": "3 S, with S at 0.21 Å, Zr at 0.73 Å, La2S at 0.86 Å, La2S at 1.68 Å, Zr at 1.81 Å, S at 2.33 Å, 3 S at 2.54 Å and 2 S at 3.70 Å beneath it as cut"}, "method": {"name": "r²SCAN on a slab, with HSE06 for the band edges that are marked so", "program": "dft", "known_error": "In our tests on ten faces, ionisation energies were on average 0.4 eV off in HSE06 and 0.8 in r²SCAN, and up to 1.1 and 1.7 too low (MgO), and seven faces' affinities 0.3 and 0.4 eV off on average, and up to 0.9 and 1.2; the surface energy is untested."}, "notes": ["The cut breaks 16.8 La–S (2.98 to 3.54 Å) and 2.1 Zr–S (2.75 Å) bonds per nm², for the two new faces together.", "The slab is bare and stoichiometric. A learned potential (PET-OMat) chose its cut and starting positions, from which r²SCAN relaxed it, with its middle held. A reconstruction may have been missed.", "The remaining notes are on the crystal's structure and ground state.", "The gap in r²SCAN is typically 20 to 30% too narrow, by our tests."], "structure": {"cell": {"a": 11.599, "b": 8.224, "c": 7.445}, "sites": [["La", "8d", 0.1724, 0.0013, 0.0529], ["Zr", "4c", 0.0093, 0.25, 0.5729], ["S", "4c", 0.0046, 0.25, 0.9417], ["S", "4c", 0.19, 0.25, 0.3576], ["S", "4c", 0.2932, 0.25, 0.8368], ["S", "8d", 0.0762, 0.5339, 0.6739]], "relaxed_in": "r²SCAN", "starting_structure": "a measured one from the Crystallography Open Database", "slab": {"atoms": 96, "thickness_A": 22.3, "surface_cell": {"a": 8.22, "b": 11.6, "gamma": 90.0}}}, "values": {"surface_energy_J_per_m2": 0.56, "ionisation_energy_eV": 5.92, "electron_affinity_eV": 4.5, "ionisation_energy_hse06_eV": 6.27, "electron_affinity_hse06_eV": 4.41, "gap_at_face_eV": 1.42, "tensile_surface_stress_averaged_over_directions_N_per_m": 1.9, "outer_atoms_move_out_from_slab_middle_A": {"S": 0.06}}, "ground_state": {"method": "r²SCAN", "program": "dft", "energy_above_hull_meV_per_atom": 0, "magnetic_order": "none"}, "run_times": {"this_property": ["The learned potential PET-OMat, first guess at the structure, which DFT may not use (32 atoms): 12 s on 4 vCPUs (AMD EPYC).", "The learned potential PET-OMat, screening and relaxations of candidate slabs, 3 runs (at most 128 atoms): from 58 s (1 face) to 6.9 min (13 faces) on 16 vCPUs (AMD EPYC), summing to 9.5 min.", "r²SCAN relaxation in a fixed cell, 8 runs (cell with vacuum): from 10 s (32 atoms, 6 k-points, 5 steps) to 1.7 min (64 atoms, 4 k-points, 5 steps) on 16 vCPUs, summing to 5.3 min.", "r²SCAN single point, 9 runs (cell with vacuum): from 13 s (32 atoms, 9 k-points) to 86 s (96 atoms, 6 k-points) on 16 vCPUs, summing to 5.1 min.", "r²SCAN single point, 6 runs (32 atoms): from 22 s to 44 s (both of those: 4 k-points, cell with vacuum) on 4 vCPUs (Intel Xeon), summing to 3.7 min.", "r²SCAN single point with band energies, 4 runs (cell with vacuum): from 77 s to 2.4 min (both of those: 64 atoms, 9 k-points, bands at 16 k-points) on 16 vCPUs, summing to 6.7 min.", "r²SCAN single point with band energies, 2 runs (32 atoms, bands at 1 k-point): 28 s (12 k-points) and 36 s (24 k-points) on 4 vCPUs (Intel Xeon).", "HSE06 single point (32 atoms, 18 k-points): 22 s on 32 vCPUs (AMD EPYC).", "HSE06 single point, 4 runs (4 k-points, cell with vacuum): from 48 s (32 atoms) to 5.0 min (64 atoms) on 16 vCPUs (Intel Xeon), summing to 9.9 min.", "Together these used 10 vCPU-hours.", "These runs were for 4 cuts of its faces together."]}}